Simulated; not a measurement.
{"formula": "CaSnO3", "space_group": "R-3", "property": "phonon-limited carrier mobility", "of": {"carriers": "electrons"}, "method": {"name": "Iterated Boltzmann equation with all phonons and electron–phonon matrix elements in PBEsol at the structure given, dipoles and quadrupoles included, on bands that our own script fitted to HSE06's, without spin–orbit coupling", "program": "ABINIT 10.8.3, and our DFT code for HSE06's bands", "known_error": "It leaves out defects, dopants, polarons and two-phonon scattering, and in our tests ten mobilities of crystals without oxygen came out 0.7 to 3.2 times those measured, and those of KTaO₃'s and anatase's electrons, which lie in bands of d states, five and eight times."}, "notes": ["The conductivity mass is the harmonic mean over three axes.", "Values without an axis are means over directions.", "The acoustic phonons' share is that of the resistivity's mean over directions, on the coarser mesh of wavevectors.", "The remaining notes are on the crystal's structure and ground state.", "A real form can lie above another if it is made at high pressure or temperature. DFT can also misrank two forms, as r²SCAN puts rutile above anatase, and hcp Co above bcc.", "The gap in r²SCAN is typically 20 to 30% too narrow, by our tests."], "caution": "Some of these results are doubtful; see the notes after them.", "structure": {"cell": {"a": 5.502, "c": 15.302}, "sites": [["Ca", "6c", 0, 0, 0.1376], ["Sn", "6c", 0, 0, 0.3456], ["O", "18f", 0.0196, 0.3885, 0.924]], "relaxed_in": "r²SCAN", "starting_structure": "a measured one from the Crystallography Open Database"}, "values": {"drift_mobility_300K_cm2_per_V_s": 150, "drift_mobility_by_axis_300K_cm2_per_V_s": {"a": 160, "c": 120}, "weighted_mobility_300K_cm2_per_V_s": 35, "diffusion_coefficient_300K_cm2_per_s": 3.9, "momentum_relaxation_time_300K_fs": 33, "acoustic_branches_share_of_resistance_to_nearest_5_percent": 0, "conductivity_mass_300K_in_electron_masses": 0.39, "conductivity_mass_by_axis_300K_in_electron_masses": {"a": 0.37, "c": 0.46}, "density_of_states_mass_of_all_valleys_300K_in_electron_masses": 0.38, "effective_density_of_states_300K_1e19_per_cm3": 0.6, "modelled_seebeck_coefficient_at_1e18_per_cm3_300K_microvolt_per_K": -320, "modelled_highest_power_factor_300K_microwatt_per_cm_K2": 3.8, "electronic_permittivity": 3.5, "static_permittivity": 10.9, "highest_phonon_energy_meV": 81}, "ground_state": {"method": "r²SCAN", "program": "our DFT code", "energy_above_hull_meV_per_atom": 13, "magnetic_order": "none"}, "notes_on_the_results": {"notes": ["The electrons lie in one valley at Γ.", "The permittivities are PBEsol's, with its gap widened by 1.71 eV, as much as HSE06 widens it between PBEsol's edges. 1/ε∞ − 1/ε₀, together with the polar phonons' energy, sets how strongly those of long wavelength scatter. At shorter wavelengths the scattering keeps more of PBEsol's own screening.", "The Seebeck coefficient and the power factor are from a model with these carriers alone, in which the conductivity is a power of the energy, fitted to the Boltzmann equation's solution. The power factor is the highest within the doping that the model covers, at about 6 × 10¹⁸ per cm³. The model leaves out scattering by dopants, screening by their carriers, and phonon drag. In our tests on 19 samples of seven crystals, within the doping that it covers, it gave 0.3 to 1.4 times the measured Seebeck coefficients, and typically 0.8 times. It gave 1.2 to 6 times four measured power factors. Whether a crystal with so wide a gap can be doped that far isn't calculated. With a third as many wavevectors the power factor is 16% higher.", "With PBEsol's own bands (conductivity mass 0.39 mₑ) and electronic permittivity (4.0), the mobility would be about the same. With a third as many wavevectors for the carriers, the mobility is 10% higher, so a finer mesh would probably lower it further. That is for the mean. The coarser mesh gives 180 in the basal plane and 130 along c.", "The remaining notes are on the crystal's structure and ground state.", "The crystal lies 13 meV per atom above another structure of this formula, a measured one (COD 9015404) in space group Pnma."]}, "run_times": {"this_property": ["ABINIT, PBEsol search for band valleys with its ground state (10 atoms): 11 min on 32 vCPUs (AMD EPYC).", "ABINIT, PBEsol DFPT electron–phonon coupling with its ground state and iterative Boltzmann mobilities (10 atoms, 3×3×3 q-mesh, k-meshes up to 46×46×46 near the band edge): 2.4 h on 60 vCPUs (AMD EPYC)."]}}